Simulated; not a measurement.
{"formula": "SrPt3O4", "space_group": "Pm-3n", "property": "plasma frequency and Fermi velocity", "method": {"name": "r²SCAN", "program": "The DFT code and BoltzTraP2 26.3.1", "known_error": "In our tests on 28 metals, its plasma frequencies missed the measured ones by 13% in the median and were mostly too high, most of all in the magnets Fe and FeSn, at 1.7 and 2.6 times the measured."}, "notes": ["BoltzTraP2 interpolated the bands from 280 irreducible k-points. The sums over the Fermi surface are at 300 K, without spin–orbit coupling. The plasma frequency is Drude's, unscreened. All electrons are taken to have one mean free path λ, which isn't calculated. Correlations that make electrons heavier are left out."], "caution": "The crystal's structure or ground state is in some doubt; see the notes after the results.", "values": {"plasma_frequency_eV": 1.71, "rms_fermi_velocity_1e5_m_per_s": 3.39, "resistivity_times_mean_free_path_1e-16_ohm_m2": 61.7}, "structure": {"cell": {"a": 5.872}, "sites": [["Sr", "2a", 0, 0, 0], ["Pt", "6c", 0.25, 0, 0.5], ["O", "8e", 0.25, 0.25, 0.25]], "relaxed_in": "r²SCAN", "starting_structure": "a calculated one from the Materials Project"}, "ground_state": {"method": "r²SCAN", "program": "dft", "energy_above_hull_meV_per_atom": 54, "magnetic_order": "none"}, "notes_on_the_results": {"notes": ["On their own k-mesh, these sums have 0.12 states per eV and atom at the Fermi level.", "The remaining notes are on the crystal's structure and ground state.", "The ground state's bands, in r²SCAN, touch or overlap only slightly, and that functional can close a real gap."]}, "run_times": {"this_property": ["r²SCAN single point with band energies (16 atoms, 256 k-points, bands at 28 k-points): 14 s on 4 vCPUs (Intel Xeon).", "r²SCAN single point with band energies, 6 runs (16 atoms, 256 k-points): from 4 s (bands at 56 k-points) to 34 s (bands at 320 k-points) on 16 vCPUs, summing to 81 s.", "BoltzTraP2, band interpolation and Boltzmann transport, 4 runs (16 atoms, 4 bands): from 3 s (28 irreducible k-points) to 4 s (280 irreducible k-points) on 4 vCPUs, summing to 15 s.", "Together these used 24 vCPU-minutes."]}}